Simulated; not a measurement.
{"formula": "Sc3Pd4Zn2", "space_group": "C2/m", "property": "relaxed structure and formation energy", "method": {"name": "r²SCAN", "program": "dft", "known_error": "On alloys and other crystals with few anions or none in our tests, it missed measured formation enthalpies by 0.05 eV per atom and volumes by 1.5% on average. Its competing phases and elements may have used any of our builds. Put on one zero, their energies agreed within 0.13 meV per atom in nine of ten, but about one magnetic run in fifty ended in another state."}, "notes": ["A learned potential took the relaxation's first steps, and DFT finished it. No distortion of lower symmetry was looked for, except any that an order of spins or orbitals brings, so the crystal may be unstable against one.", "The hull is built from a list of measured and predicted phases of these elements, in the same method. Most of those were relaxed by a learned potential and then loosely by DFT, which in a few left the potential's cell as it was.", "In our tests the cohesive energies of 22 transition metals missed by 0.4 eV per atom on average, and a compound carries its elements' errors in proportion.", "The states at the Fermi level are averaged over about 0.1 eV.", "A label such as Sc1 counts that element's sites, in the structure's order.", "The formation energy is relative to hcp Sc (ferromagnetic in r²SCAN, unlike the real metal; the moments lower that metal by about 40 meV per Sc atom), fcc Pd (ferromagnetic in r²SCAN, unlike the real metal; the moments lower that metal by about 10 meV per Pd atom) and hcp Zn.", "Our list of phases has no other structure of this formula, so none was compared."], "values": {"formation_energy_eV_per_atom": -0.774, "energy_above_hull_meV_per_atom": 34, "cohesive_energy_eV_per_atom": 4.27, "band_gap_eV": 0.0, "states_at_fermi_level_per_eV_per_atom": 0.46, "unenhanced_sommerfeld_coefficient_mJ_per_K2_per_mol_of_atoms": 1.09, "density_g_per_cm3": 7.58, "volume_Å3_per_atom": 16.82, "magnetic_order": "none", "dimensions_of_bonding": 3, "is_polar": false, "nearest_neighbours_Å": {"Pd–Zn": 2.57, "Sc–Pd": 2.74}, "neighbours": {"Sc1": "8 Pd (2 at 2.76, 4 at 2.78 and 2 at 2.80 Å) and 6 Sc (2 at 3.28 and 4 at 3.38 Å)", "Sc2": "7 Pd at 2.74 to 2.92 Å, 4 Zn (1 at 2.96, 2 at 3.02 and 1 at 3.05 Å) and 3 Sc (1 at 3.28 and 2 at 3.38 Å)", "Pd1": "4 Zn (1 at 2.57, 1 at 2.70 and 2 at 2.76 Å), 4 Sc (2 at 2.74, 1 at 2.76 and 1 at 2.78 Å) and 2 Pd at 2.98 and 3.20 Å", "Pd2": "1 Zn at 2.59 Å, 7 Sc at 2.78 to 2.92 Å and 4 Pd (1 at 3.07, 2 at 3.17 and 1 at 3.20 Å)", "Zn": "5 Pd at 2.57 to 2.76 Å, 2 Zn at 2.71 Å and 4 Sc (1 at 2.96, 2 at 3.02 and 1 at 3.05 Å)"}, "lowest_mixture_of_other_formulas": [{"formula": "ScPd2Zn", "space_group": "I4/mmm", "share_of_atoms": 0.444, "formation_energy_eV_per_atom": -0.81, "structure_is_from": "OQMD"}, {"formula": "ScPdZn", "space_group": "Cmcm", "share_of_atoms": 0.333, "formation_energy_eV_per_atom": -0.739, "structure_is_from": "the Materials Project"}, {"formula": "ScPd", "space_group": "Pm-3m", "share_of_atoms": 0.222, "formation_energy_eV_per_atom": -0.908, "structure_is_from": "the Materials Project"}], "energy_above_that_mixture_meV_per_atom": 34}, "structure": {"cell": {"a": 7.91, "b": 4.628, "c": 8.379, "beta": 99.19}, "sites": [["Sc", "2a", 0, 0, 0], ["Sc", "4i", 0.3669, 0, 0.2462], ["Pd", "4i", 0.0426, 0, 0.333], ["Pd", "4i", 0.3204, 0, 0.8989], ["Zn", "4i", 0.2744, 0, 0.5853]], "relaxed_in": "r²SCAN", "before_relaxation": {"source": "a calculated one from the Alexandria database", "space_group": "C2/m", "cell": {"a": 7.936, "b": 4.67, "c": 8.459, "beta": 99.01}, "sites": [["Sc", "2a", 0, 0, 0], ["Sc", "4i", 0.3654, 0, 0.2447], ["Pd", "4i", 0.0414, 0, 0.3317], ["Pd", "4i", 0.321, 0, 0.8998], ["Zn", "4i", 0.2768, 0, 0.5852]]}}, "notes_on_the_results": {"notes": ["No lower state came from starting with parallel or opposed spins."]}, "run_times": {"relaxation_and_ground_state": ["The learned potential PET-MAD, first guess at the structure, which DFT may not use (9 atoms): 16 s on 4 vCPUs (AMD EPYC).", "r²SCAN single point, 2 runs (9 atoms): 17 s (64 k-points, spin-polarised) and 30 s (256 k-points, light settings) on 4 vCPUs (Intel Xeon).", "r²SCAN single point, 9 runs: from 8 s (9 atoms, 256 k-points, spin-polarised, light settings) to 34 s (18 atoms, 128 k-points, spin-polarised, light settings) on 16 vCPUs, summing to 2.4 min.", "r²SCAN relaxation (9 atoms, 256 k-points, 6 steps): 12 s on 16 vCPUs (AMD EPYC).", "r²SCAN single point with band energies (9 atoms, 300 k-points, bands at 392 k-points): 18 s on 16 vCPUs (Intel Xeon).", "Together these used 50 vCPU-minutes."]}}